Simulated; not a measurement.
{"formula": "Cd2Ge2As3P", "space_group": "C2", "property": "dielectric response", "method": {"name": "r²SCAN perturbation theory for the field, and r²SCAN+rVV10 finite displacements for the vibrations, at 0 K", "program": "dft", "known_error": "In our tests against measurements, in r²SCAN, electronic permittivities of main-group and closed-shell compounds were typically 4% too high (65 crystals), and static ones under 20 were 4% off (85, mostly measured at room temperature)."}, "notes": ["In our tests on crystals that have gaps under 1.5 eV and no Pb or Bi, the electronic permittivity was up to 40% off.", "The indices and the reflectance, at normal incidence, hold well below the gap and above the vibrations, and the polarisability is by Clausius and Mossotti's relation. A single permittivity is a mean over directions, and the single index and the reflectance follow from the mean electronic permittivity. The principal indices are listed lowest first, and the birefringence is their spread.", "Tensors have x along a and y in the plane of a and b, and a Born tensor is that of the atom at its site's listed position, with a row for each direction of the field. An element's sites are numbered in the structure's order.", "The listed frequencies are harmonic, at Γ and transverse, with each degenerate set given once. Stability away from Γ wasn't calculated.", "The static permittivity is for a cell that keeps its shape, so it leaves out any part from a piezoelectric strain."], "caution": "Some of these results are doubtful; see the notes after them.", "values": {"static_permittivity": 15.6, "electronic_permittivity": 13.2, "ionic_permittivity": 2.32, "refractive_index": 3.64, "principal_refractive_indices": [3.6, 3.608, 3.704], "birefringence": 0.104, "reflectance_below_the_gap": 0.324, "electronic_polarisability_Å3_per_formula_unit": 37.1, "static_permittivity_tensor": [[15.7, 0, 0.1], [0, 15.4, 0], [0.1, 0, 15.6]], "electronic_permittivity_tensor": [[13.5, 0, 0.3], [0, 13.0, 0], [0.3, 0, 13.2]], "born_charges_e": [{"site": "Cd", "mean": 2.12, "tensor": [[1.92, -0.02, -0.19], [-0.05, 2.26, -0.03], [-0.2, -0.07, 2.17]]}, {"site": "Ge", "mean": 2.07, "tensor": [[2.06, -0.15, 0.09], [0.08, 2.05, -0.26], [0.02, 0.31, 2.1]]}, {"site": "As1", "mean": -1.97, "tensor": [[-1.79, 0, 0.23], [0, -2.05, 0], [0.11, 0, -2.06]]}, {"site": "As2", "mean": -1.99, "tensor": [[-1.83, -0.04, -0.08], [0.03, -2.09, 0.07], [0.01, -0.04, -2.04]]}, {"site": "P", "mean": -2.44, "tensor": [[-2.51, 0, 0.12], [0, -2.42, 0], [0.23, 0, -2.39]]}], "infrared_active_frequencies_cm-1": [48, 49, 75, 75, 96, 102, 159, 163, 191, 194, 200, 201, 216, 223, 255, 259, 267, 270, 286, 339, 361], "permittivity_that_each_adds": [0.04, 0.02, 0.04, 0.02, 0.06, 0.09, 0.19, 0.15, 0.06, 0.0, 0.28, 0.14, 0.01, 0.05, 0.03, 0.09, 0.27, 0.19, 0.23, 0.19, 0.2], "other_optical_frequencies_cm-1": [], "highest_polar_longitudinal_frequency_cm-1": 369}, "structure": {"cell": {"a": 12.538, "b": 5.921, "c": 5.879, "beta": 117.47}, "sites": [["Cd", "4c", 0.1205, 0, 0.8608], ["Ge", "4c", 0.1236, 0.5125, 0.3781], ["As", "2a", 0, 0.2878, 0], ["As", "4c", 0.2505, 0.2608, 0.7244], ["P", "2b", 0, 0.7225, 0.5]], "relaxed_in": "r²SCAN+rVV10", "starting_structure": "a calculated one from the Open Quantum Materials Database"}, "ground_state": {"method": "r²SCAN+rVV10", "program": "dft", "energy_above_hull_meV_per_atom": 2, "magnetic_order": "none"}, "notes_on_the_results": {"notes": ["The least direct gap is only 0.44 eV in r²SCAN, whose gaps are usually too narrow, so the electronic permittivity and the figures that follow from it may be too large. In our tests r²SCAN's ε∞ was 7% above measurement in GaAs, but 29% in Cu₂O, whose band edge has d states.", "Of the 2.32 that the ions add to the mean permittivity, 0.28 comes from the vibration at 200 cm⁻¹ (kinetic energy 77% As and 20% Cd), 0.27 from that at 267 cm⁻¹ (51% As and 48% Ge) and 0.23 from that at 286 cm⁻¹ (88% P). The lowest vibration that adds 0.1 or more is at 159 cm⁻¹ (47% Cd, 30% Ge and 23% As), and adds 0.19. The polar vibrations' mean frequency, weighted by what each adds and taken over inverse squares, is 197 cm⁻¹. That leaves out those under 75 cm⁻¹, which together add only 0.10.", "The lowest optical vibration's kinetic energy is 64% Cd and 27% As, and the highest one's 79% P and 20% Ge.", "The remaining notes are on the crystal's structure and ground state.", "In r²SCAN+rVV10, a gap as narrow as this crystal's is often half the real one, or less."]}, "run_times": {"this_property": ["r²SCAN+rVV10 finite-difference Γ-point phonons with their ground state (8 atoms, 200 k-points): 9 s on one H100 GPU.", "r²SCAN DFPT permittivity and Born charges with their ground state (8 atoms, 200 k-points, further k-points of its own for the field's response): 14 min on 4 vCPUs (Intel Xeon 6975P-C).", "Together these used 56 vCPU-minutes and 9 s of an H100."]}}